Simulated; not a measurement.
{"title": "Y dissolved in θ-TaN", "series": ["Guests in θ-TaN, on the Ta site", "Y in conducting nitrides, on a metal's site"], "method": "Plane-wave PAW DFT in our DFT code, in a neutral periodic cell of the ideal crystal, of fixed size, at 0 K, with no zero-point energy or spin–orbit coupling. The learned potential PET-OMat-S 1.0 proposed starting structures, and gives none of the values. r²SCAN relaxed them with quicker settings: a 2×2×2 k-mesh, a smearing of 0.2 eV, coarser grids, larger cores for a host's late metals, and plane waves that fade out around 390 eV. r²SCAN's energies are single points at those structures, on a 6×6×6 mesh (interpolated from a coarser one) with that cutoff at 510 eV and a search for lower electronic and magnetic states, and are extrapolated from a smearing of 0.1 eV to none. PBEsol, RPBE and optB86b-vdW gave single points on the coarse mesh, with spin only where r²SCAN has moments and with those structures stretched to each one's own lattice, and take r²SCAN's correction for the mesh. Tantalum has 13 valence electrons.", "definitions": "A solution energy is that of putting one guest atom in the crystal, and is positive where that costs energy. The guest comes from hexagonal close-packed Y. A removed host atom goes to a reservoir at either of two limits. Each is where the host meets that pure element (body-centred cubic Ta; N₂ gas) or, if that comes first, where the other element's vacancies cost nothing. Each method has its own limits, which are named as in r²SCAN. These are outer bounds, which ignore antisites, the host's other compounds and any that the guest would form. A relaxation volume is by how much the defect would swell the crystal at a fixed shape (which the bulk modulus also assumes), from the cell's pressure. The strain energy is roughly what that swelling would take off the solution energy, and hasn't been taken off. A route's highest saddle includes the making of any vacancy, and so is its activation energy in equilibrium, along its easiest direction. Routes and sites that aren't listed aren't compared, and may be lower.", "known_errors": "These solution energies haven't been checked against measurements. In compounds, activation energies were on average 51% off the measured ones, and 9 of 10 were too high. That misses our mark for the values. In tests, a final mesh 1.6 times as dense moved 9 solution energies by 0.03 eV on average (0.9% of their size, and 0.06 eV at most). Cells of twice the size moved 15 solution energies by 0.05 eV on average (1.4% of their size, and 0.19 eV at most). VASP in our DFT code's place moved 9 solution energies by 0.01 eV on average (0.3% of their size, and 0.03 eV at most).", "host": {"name": "θ-TaN", "structure": "WC type", "space_group": "P-6m2 (187)", "r²SCAN lattice constants, Å": [2.936, 2.936, 2.885], "r²SCAN bulk modulus, GPa": 357, "supercell": "128 sites, at least 11.54 Å from their images", "formation energy, eV per atom": {"r²SCAN": -1.33, "PBEsol": -1.33, "RPBE": -0.94, "optB86b-vdW": -1.33}, "r²SCAN mean Bader charges, e": {"Ta": 1.66, "N": -1.66}, "r²SCAN chemical potentials, in eV from the pure elements'": {"Ta-rich": {"Ta": 0.0, "N": -2.65}, "N-rich": {"Ta": -2.65, "N": 0.0}}}, "sites": {"on the Ta site": {"solution energy, eV": {"against pure Ta": {"r²SCAN": 1.69, "PBEsol": 1.55, "RPBE": 1.47, "optB86b-vdW": 1.42}, "Ta-rich": {"r²SCAN": 1.69, "PBEsol": 1.55, "RPBE": 1.47, "optB86b-vdW": 1.42}, "N-rich": {"r²SCAN": -0.97, "PBEsol": -1.11, "RPBE": -0.42, "optB86b-vdW": -1.24}}, "agreement": "r²SCAN, PBEsol, RPBE and optB86b-vdW put its value against pure Ta from 1.42 to 1.69 eV, a spread of 16% of r²SCAN's value.", "in r²SCAN": {"guest's nearest atoms' distances, Å": {"N": [2.32, 2.32, 2.32, 2.32, 2.32, 2.32], "Ta": [2.9, 2.9, 2.97, 2.97, 2.97, 2.97, 2.97, 2.97]}, "guest's Bader charge, e": 1.63, "guest's Bader volume, Å³": 11.1, "guest's moment, μB": 0.1, "relaxation volume, Å³": 6.2, "those distances in the perfect crystal, Å": {"N": [2.23, 2.23, 2.23, 2.23, 2.23, 2.23], "Ta": [2.88, 2.88]}, "guest's distance from the site, Å": 0.0, "largest move of a host atom, Å": 0.1, "strain energy of the fixed cell, eV": 0.03, "atoms around the guest (x y z from it, Å)": "N 1.53 -0.88 -1.51; N 1.53 -0.88 1.51; N 0.00 1.76 -1.51; N -1.53 -0.88 -1.51; N -1.53 -0.88 1.51; N 0.00 1.76 1.51; Ta 0.00 0.00 -2.90; Ta 0.00 0.00 2.90; Ta 2.97 0.00 0.00; Ta 1.49 -2.57 0.00; Ta -2.97 0.00 0.00; Ta -1.48 2.57 0.00; Ta 1.48 2.57 0.00; Ta -1.49 -2.57 0.00"}}}, "compared": {"Ta-rich": {"each route's highest saddle over the guest on its lowest site, eV": {"by Ta vacancies": {"r²SCAN": 6.61, "PBEsol": 6.7, "RPBE": 5.86, "optB86b-vdW": 6.63}}}, "N-rich": {"each route's highest saddle over the guest on its lowest site, eV": {"by Ta vacancies": {"r²SCAN": 3.96, "PBEsol": 4.03, "RPBE": 3.98, "optB86b-vdW": 3.96}}}}, "run_times": ["r²SCAN relaxation of the perfect supercell, in our DFT code (128 atoms): 56 s on 16 vCPUs (AMD EPYC).", "r²SCAN single points at the full cutoff, on the fine mesh with a search for lower electronic states, and on the coarse mesh, in our DFT code (128 atoms): 532 s on 16 vCPUs (AMD EPYC).", "single points in PBEsol, RPBE, optB86b-vdW, in our DFT code (128 atoms): 117 s on 8 vCPUs (AMD EPYC).", "relaxations of a reference crystal or molecule in each functional, in our DFT code, 8 runs (1 to 2 atoms): 5 to 23 s each on 8 vCPUs (AMD EPYC).", "a search for single sites' forms with the learned potential PET-OMat-S 1.0, which only proposes structures (128 atoms): 62 s on 4 vCPUs (AMD EPYC).", "r²SCAN relaxations of one site, in our DFT code (128 atoms): 89 s on 8 vCPUs (Intel Xeon 6975P-C).", "r²SCAN single points at the full cutoff, on the fine mesh with a search for lower electronic states, and on the coarse mesh, in our DFT code (128 atoms): 60 s on one H100.", "single points in PBEsol, RPBE, optB86b-vdW, in our DFT code (128 atoms): 28 s on one H100."]}